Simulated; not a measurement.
{"formula": "Ca2V3O8", "space_group": "C2/m", "property": "surface energy and band edges", "of": {"face": "(3 1 -1)", "termination": "2 O, with VO at 0.41 Å beneath it as cut"}, "method": {"name": "r²SCAN+U (U = 1 eV on V) on a slab, with HSE06 for the band edges that are marked so", "program": "dft", "known_error": "Magnets with a gap are untested, and on ten faces of other crystals ionisation energies were on average 0.8 eV too low in r²SCAN and 0.4 eV off in HSE06, and up to 1.7 and 1.1 too low. No slab in those tests had a U."}, "notes": ["The slab was started in the crystal's magnetic order, and no other was tried at the face.", "The band edges are the crystal's own, and leave out the face's states in the gap.", "The moments are sizes, for each element's outermost atoms, however deep those lie. Each is within a sphere whose radius is about 0.4 of its atom's shortest bond, so a change in that bond at the face changes the value by that alone.", "The cut breaks 7.6 Ca–O (2.30 to 2.42 Å) and 7.6 V–O (1.98 to 2.17 Å) bonds per nm², for the two new faces together.", "The slab is bare and stoichiometric. A learned potential (PET-OMat) chose its cut and starting positions, from which r²SCAN+U relaxed it, with its middle held. A reconstruction may have been missed.", "The remaining notes are on the crystal's structure and ground state.", "r²SCAN+U can choose the wrong magnetic order, or give one to a crystal that really has none.", "A U can give moments to a compound with one d electron that really has none, as it does the metal SrVO₃, and VO₂, whose ions really pair."], "caution": "Some of these results are doubtful; see the notes after them.", "structure": {"cell": {"a": 11.136, "b": 6.189, "c": 4.872, "beta": 111.26}, "sites": [["Ca", "4i", 0.2758, 0, 0.8403], ["V", "2a", 0, 0, 0], ["V", "4h", 0, 0.2707, 0.5], ["O", "4i", 0.0996, 0, 0.3934], ["O", "4i", 0.3975, 0, 0.5455], ["O", "8j", 0.1039, 0.2183, 0.8866]], "relaxed_in": "r²SCAN+U (U = 1 eV on V)", "starting_structure": "a calculated one from the Materials Project", "slab": {"atoms": 78, "thickness_A": 17.9, "surface_cell": {"a": 6.68, "b": 7.88, "gamma": 84.3}}}, "values": {"surface_energy_J_per_m2": 0.67, "ionisation_energy_eV": 5.1, "electron_affinity_eV": 4.14, "ionisation_energy_hse06_eV": 6.15, "electron_affinity_hse06_eV": 3.7, "gap_at_face_eV": 0.72, "filled_surface_states_above_valence_top_eV": 0.24, "tensile_surface_stress_averaged_over_directions_N_per_m": 0.5, "outer_atoms_move_out_from_slab_middle_A": {"O": {"least": -0.03, "greatest": 0.11}}, "moment_within_spheres_of_topmost_atoms_μB": {"V": 0.71}, "their_moment_within_spheres_in_the_crystal_μB": {"V": 0.81}}, "ground_state": {"method": "r²SCAN+U", "program": "dft", "energy_above_hull_meV_per_atom": 23, "magnetic_order": "ferromagnetic", "kind_of_order_is_decided_in_this_method": false}, "notes_on_the_results": {"notes": ["In HSE06 the crystal and the slab may have their open shells in different states, so its band edges are less sure.", "In the slab's middle, the orbitals that have a U started from the crystal's own filling. Near its faces they went on from a thinner slab's, which had started from that too. The free atoms were slightly shaken. Some or all of the outer V ions ended in another filling than the crystal's. The outer ions' other fillings weren't searched, and one may lie lower.", "The remaining notes are on the crystal's structure and ground state.", "The magnetic order is undecided, since the lowest states are too close to rank with confidence.", "The gap depends on the order: in r²SCAN+U and on the same k-points, another state, with opposed spins and no net moment, has a gap that is 0.08 eV wider."]}, "run_times": {"this_property": ["The learned potential PET-OMat, first guess at the structure, which DFT may not use (13 atoms): 8 s on 4 vCPUs (Intel Xeon).", "The learned potential PET-OMat, screening and relaxations of candidate slabs, 3 runs (at most 96 atoms): from 72 s (1 face) to 6.0 min (15 faces) on 16 vCPUs (AMD EPYC), summing to 8.9 min.", "r²SCAN+U relaxation in a fixed cell, 9 runs (spin-polarised): from 38 s (13 atoms, 210 k-points, 5 steps) to 7.8 min (52 atoms, 12 k-points, cell with vacuum, 26 steps) on 16 vCPUs (AMD EPYC), summing to 22 min.", "r²SCAN+U single point, 12 runs (spin-polarised): from 14 s (13 atoms, 210 k-points) to 3.5 min (78 atoms, 20 k-points, cell with vacuum) on 16 vCPUs (AMD EPYC), summing to 11 min.", "r²SCAN+U single point with band energies, 3 runs (spin-polarised, cell with vacuum): from 2.4 min (39 atoms, 30 k-points, bands at 29 k-points) to 5.3 min (78 atoms, 20 k-points, bands at 20 k-points) on 16 vCPUs (AMD EPYC), summing to 11 min.", "r²SCAN+U single point with band energies, 2 runs (13 atoms, bands at 1 k-point, spin-polarised): 16 s (48 k-points) and 26 s (135 k-points) on 4 vCPUs (AMD EPYC).", "HSE06 single point with band energies (13 atoms, 48 k-points, bands at 4 k-points, spin-polarised): 27 s on 16 vCPUs (AMD EPYC).", "HSE06 single point, 3 runs (spin-polarised, cell with vacuum): from 31 min (26 atoms, 12 k-points) to 70 min (52 atoms, 9 k-points) on 16 vCPUs (AMD EPYC), summing to 2.2 h.", "Together these used 49 vCPU-hours.", "These runs were for 3 cuts of its faces together."]}}